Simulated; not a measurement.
{"compound": "Zr(NO3)4", "formula": "N4O12Zr", "g_per_mol": 339.2, "ligands_with_charges_guessed_from_their_bond_lengths": {"NO3": "O=[N+]([O-])[O-], bound by 2 O in the start"}, "crystal": "This packing is hypothetical. The start is the measured structure of Ti(NO3)4 (Garner and Wallwork, 1966, Journal of the Chemical Society A: Inorganic, Physical, Theoretical (1966-1971) 1966 1496; COD 1537326), with its Ti replaced by Zr. A real crystal of the compound, if there is one, may pack or join in another way, which would probably make it less volatile. As it's used here, it's in P2_1/c and is made of molecules, with 4 N4O12Zr in a primitive cell.", "method": "Plane-wave PAW DFT in VASP 6.6.1, at 520 eV, without spin–orbit coupling. rev-vdW-DF2 relaxed the crystal, with its cell and in its starting symmetry unless a mode at Γ proved clearly unstable, and the free molecule. r²SCAN-D4, r²SCAN+rVV10 and, in all but the dearest crystals, PBE0-D4 are single points on those structures. The compound is taken to stay this crystal and to evaporate whole: melting, other crystal forms, the loss of a ligand and decomposition weren't calculated, so a value doesn't show that it can be sublimed. Each molecule is in a cube that keeps it over 9 Å from its images, with a dipole correction. The crystal's k-mesh is 2×2×2 for its energies, in a primitive cell of 7.9×8.8×13.6 Å. PBE0's exact exchange is cut off at 7 Å in both phases. No larger or smaller molecule was tried in the vapour. Every method shares rev-vdW-DF2's harmonic vibrations. The crystal has no thermal expansion or disorder, which overstates the entropy of sublimation and the pressure. The gas is ideal, with one conformer and any mirror image. Above its melting point the real pressure is the liquid's, which is lower. The vibrations come from finite differences, of 0.015 Å in the gas and 0.015 Å in the crystal, in a cell of 204 atoms at one k-point, with Phonopy and no dipole–dipole correction. Imaginary modes count as real, and none as under 8 cm⁻¹.", "known_errors": ["In a check against measurements, rev-vdW-DF2 met our marks for enthalpies and temperatures, but missed our mark for changes between like compounds. They're mostly halides, carbonyls, cyclopentadienyls and β-diketonates, with no amide or alkoxide. Some vibrations, single points and gases' shapes were redone after its first scores.", "On 69 measured crystals the enthalpy's mean error was 13% in rev-vdW-DF2, 13% in r²SCAN-D4, 19% in r²SCAN+rVV10 and 11% in PBE0-D4, with biases of +8%, +3%, +17% and +3%. Part of that is the measurements', as two of one compound differ by 13% on average, in the 39 that have several. In rev-vdW-DF2 the change between 92 like pairs was off by 14 kJ/mol (81% of its mean size), with the right sign in 40 of the 53 changes of 10 kJ/mol or more.", "On 29, the kelvins at which a measured pressure is reached were off by 8%, 12%, 8% and 12%, in that order of methods, and the pressures by a mean 1.0, 1.6, 1.0 and 1.7 powers of ten. For the 16 metal-organics, hypothetical packings included, log10 of the calculated pressure over the measured one averaged +1.2, +1.9, +0.1 and +2.4, and 9 M(acac)3's entropies of sublimation were 12 to 20% too high, which r²SCAN+rVV10's high enthalpies offset.", "Hypothetical packings were off by 24% in 25 enthalpies and 15% in 6 temperatures, in rev-vdW-DF2. The worst temperature, ZrBr4's, was off by -44%.", "A second DFT program, our DFT code, repeated 44 early crystals' static energies on the same structures. It differed by a mean 1.5% in r²SCAN+rVV10, but was always lower in rev-vdW-DF2: by 4 to 7% for compounds with carbon, and by up to 18% for halides.", "In small crystals, 680 eV (six tested) or finer grids (five) moved the static energies by 0.6% at most. Another 3 Å on the least vacuum and the mesh's least repeat (eleven) moved them by up to 0.3%, or 2% in SbI3. A larger cell for the vibrations moved six crystals' entropies by up to 1.6%, and their lowest optical modes by up to 7%, but in 39 whose first cell had forces of over 0.04 eV/Å it moved the entropy by up to 6%, and in 17 of those a low mode by 10 to 58%. ", "For a random 30 early molecules of over 35 atoms, a longer search of the gas's shapes, from another seed, gained at most 0.6 kJ/mol (0.3% of the static energy). "], "spin": {"net_unpaired_electrons": "0", "about": "No other spin of the crystal's own molecule was calculated."}, "sublimation": [{"change": "Zr(NO3)4, crystal → Zr(NO3)4, gas", "static_energy_kJ_per_mol": {"rev-vdW-DF2": 83.4, "r²SCAN-D4": 83.2, "r²SCAN+rVV10": 102.7, "PBE0-D4": 74.2, "range": "28.5 kJ/mol, 33% of their mean size"}, "enthalpy_at_298_K_kJ_per_mol": {"rev-vdW-DF2": 78.0, "r²SCAN-D4": 77.7, "r²SCAN+rVV10": 97.3, "PBE0-D4": 68.8, "range": "28.5 kJ/mol, 35% of their mean size"}, "entropy_at_298_K_and_1_bar_J_per_mol_K": 213, "zero_point_change_kJ_per_mol": -4.0}], "vapour_pressure_over_the_crystal": {"°C": [-25, 25, 75], "log10_Pa": {"r²SCAN+rVV10": [-0.9, 1.5], "PBE0-D4": [1.6, 4.1, 5.8]}, "K_at_which_it_is_133_Pa_(1_Torr)": {"rev-vdW-DF2": 291, "r²SCAN-D4": 290, "r²SCAN+rVV10": 364, "PBE0-D4": 257, "range": "107 K, 36% of their mean size"}}, "parts_of_the_first_static_energy_kJ_per_mol": {"parting_the_rigid_molecules_in_rev-vdW-DF2": 86.6, "their_relaxing_in_the_gas_in_rev-vdW-DF2": -3.2, "the_D4_term_of_r²SCAN-D4": 43.9, "the_D4_term_of_PBE0-D4": 77.1}, "in_rev-vdW-DF2": {"mean_bonds_Å": {"relaxed_crystal": {"Zr–O": 2.217}, "gas": {"Zr–O": 2.214}}, "crystal": {"density_g_per_cm3": 2.463, "short_contacts_between_molecules_Å": {"O···N": 2.86, "O···O": 2.91, "N···N": 3.7, "Zr···O": 4.06}, "lowest_optical_modes_at_Γ_cm-1": "21 32 36 37 38 38 39 41 46 46 47 50", "space_group": "P2_1/c", "hall_symbol": "-P 2ybc", "cell_Å_and_degrees": [7.883, 13.598, 10.382, 90.0, 124.721, 90.0], "fractional_sites": "Zr 0.6655 0.1710 0.4476; O 0.1953 0.2794 0.4238; O 0.4035 0.9899 0.0985; O 0.1359 0.0128 0.7488; O 0.0220 0.3958 0.5611; O 0.3847 0.2651 0.3285; O 0.4676 0.1806 0.5353; O 0.5590 0.1319 0.2058; O 0.5133 0.0278 0.3426; O 0.8296 0.0771 0.6597; O 0.9702 0.1044 0.5332; O 0.7966 0.2892 0.3831; O 0.8583 0.2892 0.6160; N 0.3390 0.2439 0.4291; N 0.4857 0.0456 0.2077; N 0.9885 0.0613 0.6541; N 0.9001 0.3298 0.5221"}, "gas": {"Zr(NO3)4": {"search": "The learned potential OrbMol-v2 relaxed 8 shaken starts, with any groups turned, and no other isomer tried. DFT relaxed the shape that it has in the crystal's start, and the potential's lowest. They ended within 0.3 kJ/mol.", "ligand_atoms_at_bonding_distance": "Zr has 8 O", "dipole_D": 0.0, "symmetry_within_0.3_Å": {"symmetry_number": 4}, "lowest_modes_cm-1": "42 42 45 72 85 97 97 100 114 129 167 167", "structure_Å": "Zr 0.000 0.000 0.000; O 2.865 -2.312 -1.172; O 2.133 2.989 1.202; O -2.551 -0.085 2.901; O -2.447 -0.591 -2.931; O 1.643 -0.470 -1.414; O 1.218 -1.830 0.236; O 0.690 2.088 -0.224; O 1.442 0.887 1.432; O -0.849 -0.980 1.790; O -1.700 0.905 1.100; O -1.058 0.722 -1.802; O -1.385 -1.322 -1.119; N 1.974 -1.593 -0.808; N 1.470 2.059 0.829; N -1.758 -0.058 1.999; N -1.686 -0.408 -2.019"}}}, "run_times": ["r²SCAN single point on a molecule, to choose its spin, in VASP (17 atoms): 132 s on 16 vCPUs (AMD EPYC).", "rev-vdW-DF2 relaxation of a crystal and its cell in VASP (68 atoms): 2,326 s on 16 vCPUs (AMD EPYC).", "rev-vdW-DF2 force constants of a crystal by finite differences in VASP, 7 runs (204 atoms): 2,098 to 3,248 s each on 32 vCPUs (AMD EPYC).", "phonons and free energies from the force constants, in Phonopy (68 atoms): 3 s on 4 vCPUs (Intel Xeon).", "single points on a crystal, up to r²SCAN+rVV10, in VASP (68 atoms): 454 s on 16 vCPUs (AMD EPYC).", "single points on a crystal, up to PBE0, in VASP (68 atoms): 5,619 s on 16 vCPUs (AMD EPYC).", "rev-vdW-DF2 single point on a molecule in its crystal's shape, in VASP (17 atoms): 119 s on 16 vCPUs (AMD EPYC).", "a search of a molecule's shapes, with the learned potential OrbMol-v2 (17 atoms): 22 s on 8 vCPUs (AMD EPYC).", "rev-vdW-DF2 relaxation of a molecule in VASP, 2 runs (17 atoms): 635 to 1,347 s each on 16 vCPUs (AMD EPYC).", "rev-vdW-DF2 force constants of a molecule by finite differences in VASP (17 atoms): 1,373 s on 16 vCPUs (AMD EPYC).", "single points on a molecule, up to r²SCAN+rVV10, in VASP (17 atoms): 271 s on 16 vCPUs (Intel Xeon).", "single points on a molecule, up to PBE0, in VASP (17 atoms): 140 s on 16 vCPUs (Intel Xeon)."]}